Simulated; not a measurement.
{"formula": "YbCmSe3", "space_group": "Cmcm", "property": "band gap", "method": {"name": "HSE06, without phonons or spin–orbit coupling", "program": "dft", "known_error": "We have no test on such magnets, and in our tests on four magnetic dioxides of actinides HSE06 missed the measured gap by 0.3 eV on average."}, "notes": ["The least direct gap is taken within one spin.", "HSE06's band edges were sought on its k-mesh, at points where the ground state's bands lie at or near their edges, and where its own levels pointed to a narrower gap. So a place that symmetry doesn't fix is usually taken from those bands, and is only rough.", "HSE06 with spin–orbit coupling isn't set up here for magnets.", "Spin–orbit coupling, which is left out, splits a partly filled f shell, and may change this gap markedly.", "Coordinates of k are in the reciprocal axes of the conventional cell.", "The remaining notes are on the crystal's structure and ground state.", "One compound that might be among its lowest competing phases, Yb₁₁Cm₄Se₂₂ (structure by analogy, space group C2/m, with 37 atoms in its primitive cell), went uncalculated, so the energy above the hull may be too low.", "Nearly all the compounds of Cm from which the hull is built are copies of like elements' compounds, so a missing competing phase is likelier than usual.", "r²SCAN binds trivalent Yb too weakly, by about 0.6 eV for each Yb atom beyond its usual error, and divalent YbCl₂ by 0.4, in our tests against measurement. It also puts Yb's filled 4f levels too high, which narrows the gap of a compound of divalent Yb or closes it.", "r²SCAN+rVV10 can give a metal moments that are too large, or that the real one lacks, and can choose the wrong order."], "caution": "The crystal's structure or ground state is in some doubt; see the notes after the results.", "values": {"band_gap_eV": 0.89, "gap_type": "between opposite spins", "valence_top_at": "Γ", "conduction_bottom_at": "near k = (0.47, 0.11, 0.44)", "least_direct_gap_eV": 1.3, "least_direct_gap_at": "near k = (0.11, 0.33, 0)", "band_gap_with_spin_orbit_eV": null}, "structure": {"cell": {"a": 3.986, "b": 13.034, "c": 9.872}, "sites": [["Yb", "4a", 0, 0, 0], ["Cm", "4c", 0, 0.2507, 0.25], ["Se", "4c", 0, 0.9099, 0.25], ["Se", "8f", 0, 0.3538, 0.567]], "relaxed_in": "r²SCAN+rVV10", "starting_structure": "a guess, made by putting other elements into another crystal's structure, with its cell estimated from like compounds, by learned potentials and a fit to DFT's volumes"}, "ground_state": {"method": "r²SCAN+rVV10", "program": "dft", "energy_above_hull_meV_per_atom": 43, "band_gap_eV": 0.0, "band_gap_with_spin_orbit_eV": 0.0, "magnetic_order": "ferrimagnetic", "kind_of_order_is_decided_in_this_method": false}, "notes_on_the_results": {"notes": ["The valence top is in the minority spin, and the conduction bottom in the other.", "The structure was relaxed as a metal's, since r²SCAN+rVV10 leaves it no gap.", "The remaining notes are on the crystal's structure and ground state.", "The magnetic order is undecided, since the lowest states are too close to rank with confidence.", "With an open 4f shell on Yb, the crystal may really have a gap: in our tests r²SCAN left none in NaYbS₂, to which HSE06 gave 2.2 eV."]}, "run_times": {"this_property": ["HSE06 single point with band energies (10 atoms, 81 k-points, bands at 9 k-points, spin-polarised): 23 min on 16 vCPUs (AMD EPYC).", "HSE06 single point with band energies (10 atoms, 81 k-points, bands at 9 k-points, spin-polarised): 27 min on 32 vCPUs (Intel Xeon).", "PBEsol+U single point, 2 runs (10 atoms, 12 k-points, spin-polarised): 30 to 42 s each on 4 vCPUs (Intel Xeon).", "PBEsol+U search for the lowest filling of the orbitals (10 atoms, 12 k-points, spin-polarised, light settings): 25 s on 4 vCPUs (Intel Xeon).", "Together these used 21 vCPU-hours."]}}